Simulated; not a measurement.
{"formula": "Na2PdS2", "space_group": "Cmc2_1", "property": "orbital make-up of the electronic states", "method": {"name": "r²SCAN, with Löwdin's projections of the states", "program": "our DFT code", "known_error": "In our tests on 61 crystals, our DFT code and VASP agreed within 0.05 eV on a centre and 1 point on a share nine times in ten, but another choice of orbitals often changes a share by 10 to 60% of itself, and typically moves a centre by 0.1 eV, or by 0.3 for an early metal's d and 0.7 for a metal's p."}, "notes": ["Our DFT code projects the states on free atoms' orbitals, made orthogonal by Löwdin's method, and our own script averages over energy, so counts and shares are approximate.", "A shell's centre is the mean energy of the middle 80% of its filled states, over all its element's atoms, and its marks are the means around their 10% and 90% points. Its count includes its share of the bonds, so a formally empty shell has one too.", "Energies are from the valence-band top, and states are counted down to −12 eV, or −17 for S 3p. A shell may have gaps between its marks, so its centre is a mean and needn't be a level. Weight in a distant band can pull a mark far out, and the centre too.", "The shares of the highest filled and the lowest empty state are means over any states that are degenerate with them. Those within 0.3 eV can differ, since a flatter band nearby can outweigh that state.", "The rest of the states lies in shells that aren't named, such as most elements' outer s, or in no orbital, as between the atoms. Most metals' empty p shells aren't projected on, so their neighbours' counts and shares take in part of that weight.", "The remaining notes are on the crystal's structure and ground state.", "The gap in r²SCAN is typically 20 to 30% too narrow, by our tests."], "structure": {"cell": {"a": 3.552, "b": 10.323, "c": 10.87}, "sites": [["Na", "4a", 0, 0.068, 0], ["Na", "4a", 0, 0.3268, 0.2103], ["Pd", "4a", 0, 0.366, 0.8742], ["S", "4a", 0, 0.046, 0.2574], ["S", "4a", 0, 0.2202, 0.4932]], "relaxed_in": "r²SCAN", "starting_structure": "a calculated one from the Materials Project"}, "values": {"filled_shells": {"Pd 4d": {"electrons_per_atom": 8.9, "centre_eV": -2.54, "lower_mark_eV": -4.7, "upper_mark_eV": -0.8}, "S 3p": {"electrons_per_atom": 4.9, "centre_eV": -2.52, "lower_mark_eV": -4.7, "upper_mark_eV": -0.6}}, "shares_within_0.3_eV_of_the_valence_band_top_percent": {"S 3p": 59, "Pd 4d": 38, "the rest": 4}, "shares_within_0.3_eV_of_the_conduction_band_bottom_percent": {"S 3p": 46, "Pd 4d": 36, "the rest": 18}, "shares_of_the_highest_filled_state_percent": {"S 3p": 66, "Pd 4d": 32, "the rest": 2}, "shares_of_the_lowest_empty_state_percent": {"S 3p": 41, "Pd 4d": 37, "the rest": 23}}, "ground_state": {"method": "r²SCAN", "program": "our DFT code", "energy_above_hull_meV_per_atom": 0, "magnetic_order": "none"}, "notes_on_the_results": {"notes": ["The remaining notes are on the crystal's structure and ground state.", "An estimate puts this formula's other structure higher. It rests on a stored DFT result in our DFT code's r²SCAN+rVV10, shifted by a fit to the scale of our DFT code's r²SCAN. Only the shift depends on a structure that a learned potential relaxed."]}, "run_times": {"this_property": ["Our DFT code, r²SCAN single point with density of states (10 atoms, 192 k-points, 1,445-point k-mesh for the density of states): 27 s on 16 vCPUs (AMD EPYC)."]}}